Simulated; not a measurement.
{"formula": "Ni6AuZn5", "space_group": "P2/m", "property": "electric field gradients and quadrupole couplings", "method": {"name": "r²SCAN", "program": "our DFT code", "known_error": "These runs use's own PAW data, which differ from the ground state's."}, "notes": ["The gradients are for atoms at rest. Vzz is the tensor's principal value of largest size. A coupling is the size of eQVzz/h, for the isotope's tabulated quadrupole moment Q (Stone, IAEA, INDC(NDS)-0833, 2021). A site's number counts its element's sites in the structure's order.", "Spin–orbit coupling is left out, which can move the gradients at and beside Au. In our tests it moved some heavy elements' by next to nothing, and Bi's in Bi₂Se₃ by over half."], "caution": "Some of these results are doubtful; see the notes after them.", "values": {"sites": {"Ni1": {"Vzz_1e21_V_per_m2": 2.12, "asymmetry": 0.26, "isotope": "61Ni", "quadrupole_coupling_size_MHz": 8.29, "highest_NQR_line_MHz": 4.19}, "Ni2": {"Vzz_1e21_V_per_m2": 1.62, "asymmetry": 0.79, "isotope": "61Ni", "quadrupole_coupling_size_MHz": 6.36, "highest_NQR_line_MHz": 3.5}, "Au": {"Vzz_1e21_V_per_m2": -3.37, "asymmetry": 0.42, "Vzz_axis": "at 47° to its shortest bond (to Ni)", "isotope": "197Au", "quadrupole_coupling_size_MHz": 44.6, "highest_NQR_line_MHz": 23.0}, "Zn1": {"Vzz_1e21_V_per_m2": -2.09, "asymmetry": 0.71, "isotope": "67Zn", "quadrupole_coupling_size_MHz": 6.16, "highest_NQR_line_MHz": 1.71}, "Zn2": {"Vzz_1e21_V_per_m2": 0.54, "asymmetry": 0.67, "isotope": "67Zn", "quadrupole_coupling_size_MHz": 1.6, "highest_NQR_line_MHz": 0.448}, "Zn3": {"Vzz_1e21_V_per_m2": -1.82, "asymmetry": 0.13, "isotope": "67Zn", "quadrupole_coupling_size_MHz": 5.36, "highest_NQR_line_MHz": 1.6}}}, "structure": {"cell": {"a": 4.234, "b": 5.449, "c": 6.322, "beta": 98.98}, "sites": [["Ni", "2i", 0, 0.264, 0], ["Ni", "4o", 0.3179, 0.2547, 0.6559], ["Au", "1d", 0.5, 0, 0], ["Zn", "1e", 0.5, 0.5, 0], ["Zn", "2m", 0.172, 0, 0.3305], ["Zn", "2n", 0.1754, 0.5, 0.331]], "relaxed_in": "r²SCAN", "starting_structure": "a calculated one from the Alexandria database"}, "ground_state": {"method": "r²SCAN", "program": "our DFT code", "energy_above_hull_meV_per_atom": 24, "magnetic_order": "none"}, "notes_on_the_results": {"notes": ["At Au, a coarser mesh of k-points changes the gradient by 7%.", "By Löwdin's projections in our DFT code, Au's d orbitals hold 9.70 electrons, and dxy + dx²−y² − (dxz + dyz)/2 − dz² is +0.01, with z along the axis of Vzz. These counts move charge from anions to cations, so they compare only between sites with like neighbours, and to about 0.03 electron. A positive imbalance makes Vzz more positive, but uneven p orbitals, which aren't counted, often outweigh it.", "The gradient at Au is less sure than the known error says. Those of linear gold(I) were 11 to 38% too small, and those of square-planar gold(III) up to 1.9 mm/s off, most of all where the measured one is near zero.", "The gradient at Ni1 and Ni2 is less sure than the known error says. In our repeats of gradients over 0.3 × 10²¹ V/m² that passed our other checks, our DFT code's and VASP's sizes differed by over a quarter at 17 of 48 sites of Ni, against 4% of the sites of most other elements.", "At Ni1, Ni2, Zn1, Zn2 and Zn3, a coarser mesh of k-points may change the gradient by up to a quarter, or by 0.04 × 10²¹ V/m² where it is small."]}, "run_times": {"this_property": ["Our DFT code, r²SCAN single point with electric field gradients (12 atoms, 1,350 k-points): 40 s on 16 vCPUs (Intel Xeon).", "Our DFT code, r²SCAN single point with electric field gradients on a coarser k-mesh as a check (12 atoms, 600 k-points): 41 s on 4 vCPUs (Intel Xeon).", "Our DFT code, r²SCAN single point (12 atoms, 600 k-points): 30 s on 16 vCPUs (AMD EPYC).", "Together these used 21 vCPU-minutes."]}}